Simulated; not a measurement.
{"formula": "BiFeIn2O6", "space_group": "R3", "property": "refractive index and optical absorption", "method": {"name": "r²SCAN+U by independent particles, moved to HSE06's gap, without excitons, local fields, phonons or spin–orbit coupling", "program": "dft", "known_error": "We have no test on magnets, and in our tests on 54 other crystals with direct gaps over 1.2 eV, it missed the refractive index measured below the gap by 3% on average."}, "notes": ["In a magnet one shift for all transitions is crude, and those within an ion's own shell, which colour many such crystals, are missing. If p, d or f levels of Bi form a band edge, spin–orbit coupling mixes them, which can brighten a weak or forbidden transition, though not one that parity forbids.", "Spin–orbit coupling, which is left out, narrows the band gap by an estimated 0.07 eV, and may move the onsets by as much.", "The onsets share the error of HSE06's gap. In our tests on 44 magnetic insulators of 3d metals, HSE06 missed the measured gap, mostly an edge of absorption, by 0.7 eV on average, and was usually too wide.", "The remaining notes are on the crystal's structure and ground state.", "In our tests on oxides, the gap in r²SCAN with a U missed measured ones by 0.5 eV on average, and was about as often too wide as too narrow.", "r²SCAN+U can choose the wrong magnetic order, or give one to a crystal that really has none."], "caution": "Some of these results are doubtful; see the notes after them.", "structure": {"cell": {"a": 5.531, "c": 14.667}, "sites": [["Bi", "3a", 0, 0, 0], ["Fe", "3a", 0, 0, 0.485], ["In", "3a", 0, 0, 0.2733], ["In", "3a", 0, 0, 0.7823], ["O", "9b", 0.0291, 0.2915, 0.3862], ["O", "9b", 0.0232, 0.6809, 0.5447]], "relaxed_in": "r²SCAN+U (U = 2.5 eV on Fe)", "starting_structure": "a calculated one from the Alexandria database"}, "values": {"refractive_index_at_long_wavelengths": 2.29, "electronic_permittivity": 5.24, "refractive_index_at_589_nm": 2.43, "refractive_index_at_589_nm_by_polarisation": {"across c": 2.45, "along c": 2.4}, "birefringence_at_long_wavelengths": 0.059, "birefringence_at_589_nm": 0.051, "abbe_number": 9.6, "onset_of_direct_absorption_at_1_per_μm_eV": 2.98, "onset_above_band_gap_eV": 0.12, "onset_of_direct_absorption_at_10_per_μm_eV": 3.04, "direct_absorption_at_589_nm_per_μm": 0, "efficiency_of_an_ideal_solar_cell_0.5_μm_thick_by_direct_absorption_percent": 4.7}, "ground_state": {"method": "r²SCAN+U", "program": "dft", "energy_above_hull_meV_per_atom": 94, "magnetic_order": "antiferromagnetic"}, "notes_on_the_results": {"notes": ["Every transition is moved up by 0.81 eV, which makes the least direct gap 2.97 eV, as in HSE06. The band gap in HSE06 is 2.86 eV, and without phonons nothing is absorbed between the two.", "The transition across r²SCAN+U's least direct gap is weak: its Kane energy 2|p|²/m is 0.07 eV, as a mean over polarisations (0.11 across c and 0.00 along c). The first transition at that point whose mean Kane energy is 1 eV or more lies 2.45 eV higher. But absorption is strong just above that gap, so the transition across the least direct gap doesn't describe the edge.", "The polarisations' onsets lie close together: their spread, from where one reaches 1 per μm to where all do, is 0.03 eV.", "Up to 10 eV, the mean ε₂, smoothed by 0.1 eV, has peaks of 3.6 at 3.2 eV, 2.1 at 3.8 eV and 6.7 at 5.6 eV.", "Sunlight (AM1.5G) offers 2.7 mA/cm² above the band gap of 2.86 eV, of which a film 500 nm thick on a mirror, with no reflection at its front, absorbs 2.0 by direct transitions. With only the radiative loss of a perfect absorber with that gap, a film's efficiency would be 4.7%.", "The order of its spins splits polarisations that the given structure makes alike, so the spread of the onsets is unsure, and the birefringence may owe something to that order."]}, "run_times": {"this_property": ["HSE06 single point with band energies (20 atoms, 32 k-points, bands at 1 k-point, spin-polarised): 68 s on 16 vCPUs (Intel Xeon).", "r²SCAN+U single point with independent-particle optics (20 atoms, 200 k-points, 161 bands, k·p interpolation between the k-points, spin-polarised): 4.9 min on 16 vCPUs (Intel Xeon).", "r²SCAN+U single point with independent-particle optics (20 atoms, 200 k-points, 1 k-point for the optics, 39 empty bands, spin-polarised): 3.3 min on 16 vCPUs (Intel Xeon).", "Together these used 2.5 vCPU-hours."]}}